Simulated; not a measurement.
{"series": "Core levels after adsorption of HCOOH on monoclinic ZrO₂(-111)", "what_changes": "how the surface is ended", "about": "These values are gathered from the members' own records, and the series may have further members that aren't given here. A pair of members is compared in the methods that have both. The methods disagree on it if two put it in opposite orders, each by more than any stated margin, and it's otherwise too close to tell if one is within that margin. Signs are counted likewise. A percentage is null where the mean size is within the margin. Agreement between methods doesn't show that they're right.", "quantities": [{"quantity": "O 1s binding energy from the clean face's vacuum level, in eV", "methods_and_checks": ["Plane-wave PAW DFT in VASP 6.6.1, as the difference of total energies with and without a core hole, corrected on a surface for the hole's periodic images. Each functional takes the same structure, which r²SCAN+rVV10 in our DFT code relaxed, mostly from a learned potential's proposal. Each element's binding energies are tied to one measured line, so the functionals' agreement on their size shows little, and it's their changes between members that test them. The runs have a frozen core, and on our test molecules r²SCAN's 2p shifts of Al, Si, P and S were on average 6 to 7% larger than all-electron PySCF's, by up to 0.6 eV, and some metals' were off by as large a share or more. A small shift whose initial- and final-state parts nearly cancel can be off by a larger one. A member with unlike atoms of an element gives the sort that its note names. Unless the quantity names an element, that atom can be of another element from one member to the next, as the one that binds comes first. Outside metals each face has its own zero, its vacuum level, so a change of binding energy between faces includes that of their potentials, and spectra wouldn't show it as it stands. Members can differ in their site and coverage, and their own records have the known errors."], "members": [{"member": "bare monoclinic ZrO₂(-111)", "note": "1s of O in HCOOH, bonded to C, and to Zr of the surface; its sort is unchecked against measurements", "r²SCAN": 536.43, "HSE06": 536.42, "PBEsol": 536.52}, {"member": "hydroxylated monoclinic ZrO₂(-111), with 4.5 bridging OH per nm²", "note": "1s of O in HCOOH, bonded to C, and to Zr of the surface; its sort is unchecked against measurements", "r²SCAN": 535.72, "HSE06": 535.72, "PBEsol": 535.86}], "agreement": {"margin": 0.1, "all methods": {"on_each_member's_sign": {"agree": 2, "disagree": 0}, "on_each_pair's_order": {"agree": 1, "disagree": 0}}, "HSE06 against r²SCAN": {"on_each_member's_sign": {"agree": 2, "disagree": 0}, "on_each_pair's_order": {"agree": 1, "disagree": 0}, "mean_difference": -0.005, "mean_absolute_difference_as_percent_of_the_mean_size": 0.0, "mean_absolute_difference_in_changes_between_members_as_percent_of_their_mean_size": 1.4}, "PBEsol against r²SCAN": {"on_each_member's_sign": {"agree": 2, "disagree": 0}, "on_each_pair's_order": {"agree": 1, "disagree": 0}, "mean_difference": 0.115, "mean_absolute_difference_as_percent_of_the_mean_size": 0.0, "mean_absolute_difference_in_changes_between_members_as_percent_of_their_mean_size": 7.0}}}, {"quantity": "shift from free HCOOH's O bonded to C, in eV", "methods_and_checks": ["Plane-wave PAW DFT in VASP 6.6.1, as the difference of total energies with and without a core hole, corrected on a surface for the hole's periodic images. Each functional takes the same structure, which r²SCAN+rVV10 in our DFT code relaxed, mostly from a learned potential's proposal. Each element's binding energies are tied to one measured line, so the functionals' agreement on their size shows little, and it's their changes between members that test them. The runs have a frozen core, and on our test molecules r²SCAN's 2p shifts of Al, Si, P and S were on average 6 to 7% larger than all-electron PySCF's, by up to 0.6 eV, and some metals' were off by as large a share or more. A small shift whose initial- and final-state parts nearly cancel can be off by a larger one. A member with unlike atoms of an element gives the sort that its note names. Unless the quantity names an element, that atom can be of another element from one member to the next, as the one that binds comes first. Outside metals each face has its own zero, its vacuum level, so a change of binding energy between faces includes that of their potentials, and spectra wouldn't show it as it stands. Members can differ in their site and coverage, and their own records have the known errors."], "members": [{"member": "bare monoclinic ZrO₂(-111)", "note": "1s of O in HCOOH, bonded to C, and to Zr of the surface; counted from free HCOOH's O bonded to C; its sort is unchecked against measurements", "PBEsol": -2.44}, {"member": "hydroxylated monoclinic ZrO₂(-111), with 4.5 bridging OH per nm²", "note": "1s of O in HCOOH, bonded to C, and to Zr of the surface; counted from free HCOOH's O bonded to C; its sort is unchecked against measurements", "PBEsol": -3.11}]}, {"quantity": "C 1s binding energy from the clean face's vacuum level, in eV", "methods_and_checks": ["Plane-wave PAW DFT in VASP 6.6.1, as the difference of total energies with and without a core hole, corrected on a surface for the hole's periodic images. Each functional takes the same structure, which r²SCAN+rVV10 in our DFT code relaxed, mostly from a learned potential's proposal. Each element's binding energies are tied to one measured line, so the functionals' agreement on their size shows little, and it's their changes between members that test them. The runs have a frozen core, and on our test molecules r²SCAN's 2p shifts of Al, Si, P and S were on average 6 to 7% larger than all-electron PySCF's, by up to 0.6 eV, and some metals' were off by as large a share or more. A small shift whose initial- and final-state parts nearly cancel can be off by a larger one. A member with unlike atoms of an element gives the sort that its note names. Unless the quantity names an element, that atom can be of another element from one member to the next, as the one that binds comes first. Outside metals each face has its own zero, its vacuum level, so a change of binding energy between faces includes that of their potentials, and spectra wouldn't show it as it stands. Members can differ in their site and coverage, and their own records have the known errors."], "members": [{"member": "bare monoclinic ZrO₂(-111)", "note": "1s of C in HCOOH, bonded to H and 2 O, and to O of the surface; its sort is unchecked against measurements", "r²SCAN": 294.45, "HSE06": 294.62, "PBEsol": 294.33}, {"member": "hydroxylated monoclinic ZrO₂(-111), with 4.5 bridging OH per nm²", "note": "1s of C in HCOOH, bonded to H and 2 O, and to O of the surface; its sort is unchecked against measurements", "r²SCAN": 293.68, "HSE06": 293.82, "PBEsol": 293.56}], "agreement": {"margin": 0.1, "all methods": {"on_each_member's_sign": {"agree": 2, "disagree": 0}, "on_each_pair's_order": {"agree": 1, "disagree": 0}}, "HSE06 against r²SCAN": {"on_each_member's_sign": {"agree": 2, "disagree": 0}, "on_each_pair's_order": {"agree": 1, "disagree": 0}, "mean_difference": 0.155, "mean_absolute_difference_as_percent_of_the_mean_size": 0.1, "mean_absolute_difference_in_changes_between_members_as_percent_of_their_mean_size": 3.9}, "PBEsol against r²SCAN": {"on_each_member's_sign": {"agree": 2, "disagree": 0}, "on_each_pair's_order": {"agree": 1, "disagree": 0}, "mean_difference": -0.12, "mean_absolute_difference_as_percent_of_the_mean_size": 0.0, "mean_absolute_difference_in_changes_between_members_as_percent_of_their_mean_size": 0.0}}}, {"quantity": "shift from free HCOOH's C bonded to H and 2 O, in eV", "methods_and_checks": ["Plane-wave PAW DFT in VASP 6.6.1, as the difference of total energies with and without a core hole, corrected on a surface for the hole's periodic images. Each functional takes the same structure, which r²SCAN+rVV10 in our DFT code relaxed, mostly from a learned potential's proposal. Each element's binding energies are tied to one measured line, so the functionals' agreement on their size shows little, and it's their changes between members that test them. The runs have a frozen core, and on our test molecules r²SCAN's 2p shifts of Al, Si, P and S were on average 6 to 7% larger than all-electron PySCF's, by up to 0.6 eV, and some metals' were off by as large a share or more. A small shift whose initial- and final-state parts nearly cancel can be off by a larger one. A member with unlike atoms of an element gives the sort that its note names. Unless the quantity names an element, that atom can be of another element from one member to the next, as the one that binds comes first. Outside metals each face has its own zero, its vacuum level, so a change of binding energy between faces includes that of their potentials, and spectra wouldn't show it as it stands. Members can differ in their site and coverage, and their own records have the known errors."], "members": [{"member": "bare monoclinic ZrO₂(-111)", "note": "1s of C in HCOOH, bonded to H and 2 O, and to O of the surface; counted from free HCOOH's C bonded to H and 2 O; its sort is unchecked against measurements", "r²SCAN": -1.27, "HSE06": -1.29, "PBEsol": -1.26}, {"member": "hydroxylated monoclinic ZrO₂(-111), with 4.5 bridging OH per nm²", "note": "1s of C in HCOOH, bonded to H and 2 O, and to O of the surface; counted from free HCOOH's C bonded to H and 2 O; its sort is unchecked against measurements", "r²SCAN": -2.05, "HSE06": -2.1, "PBEsol": -2.03}], "agreement": {"margin": 0.1, "all methods": {"on_each_member's_sign": {"agree": 2, "disagree": 0}, "on_each_pair's_order": {"agree": 1, "disagree": 0}}, "HSE06 against r²SCAN": {"on_each_member's_sign": {"agree": 2, "disagree": 0}, "on_each_pair's_order": {"agree": 1, "disagree": 0}, "mean_difference": -0.035, "mean_absolute_difference_as_percent_of_the_mean_size": 2.1, "mean_absolute_difference_in_changes_between_members_as_percent_of_their_mean_size": 3.8}, "PBEsol against r²SCAN": {"on_each_member's_sign": {"agree": 2, "disagree": 0}, "on_each_pair's_order": {"agree": 1, "disagree": 0}, "mean_difference": 0.015, "mean_absolute_difference_as_percent_of_the_mean_size": 0.9, "mean_absolute_difference_in_changes_between_members_as_percent_of_their_mean_size": 1.3}}}, {"quantity": "shift from free HCOOH's O bonded to H and C, in eV", "methods_and_checks": ["Plane-wave PAW DFT in VASP 6.6.1, as the difference of total energies with and without a core hole, corrected on a surface for the hole's periodic images. Each functional takes the same structure, which r²SCAN+rVV10 in our DFT code relaxed, mostly from a learned potential's proposal. Each element's binding energies are tied to one measured line, so the functionals' agreement on their size shows little, and it's their changes between members that test them. The runs have a frozen core, and on our test molecules r²SCAN's 2p shifts of Al, Si, P and S were on average 6 to 7% larger than all-electron PySCF's, by up to 0.6 eV, and some metals' were off by as large a share or more. A small shift whose initial- and final-state parts nearly cancel can be off by a larger one. A member with unlike atoms of an element gives the sort that its note names. Unless the quantity names an element, that atom can be of another element from one member to the next, as the one that binds comes first. Outside metals each face has its own zero, its vacuum level, so a change of binding energy between faces includes that of their potentials, and spectra wouldn't show it as it stands. Members can differ in their site and coverage, and their own records have the known errors."], "members": [{"member": "bare monoclinic ZrO₂(-111)", "note": "1s of O in HCOOH, bonded to H and C, and to Zr of the surface; counted from free HCOOH's O bonded to H and C; its sort is unchecked against measurements", "r²SCAN": -2.25, "HSE06": -2.2, "PBEsol": -2.24}, {"member": "hydroxylated monoclinic ZrO₂(-111), with 4.5 bridging OH per nm²", "note": "1s of O in HCOOH, bonded to H and C, and to Zr of the surface; counted from free HCOOH's O bonded to H and C; its sort is unchecked against measurements", "r²SCAN": -3.46, "HSE06": -3.43, "PBEsol": -3.48}], "agreement": {"margin": 0.1, "all methods": {"on_each_member's_sign": {"agree": 2, "disagree": 0}, "on_each_pair's_order": {"agree": 1, "disagree": 0}}, "HSE06 against r²SCAN": {"on_each_member's_sign": {"agree": 2, "disagree": 0}, "on_each_pair's_order": {"agree": 1, "disagree": 0}, "mean_difference": 0.04, "mean_absolute_difference_as_percent_of_the_mean_size": 1.4, "mean_absolute_difference_in_changes_between_members_as_percent_of_their_mean_size": 1.7}, "PBEsol against r²SCAN": {"on_each_member's_sign": {"agree": 2, "disagree": 0}, "on_each_pair's_order": {"agree": 1, "disagree": 0}, "mean_difference": -0.005, "mean_absolute_difference_as_percent_of_the_mean_size": 0.5, "mean_absolute_difference_in_changes_between_members_as_percent_of_their_mean_size": 2.5}}}, {"quantity": "shift from the substrate's own line, of a surface atom that the species has changed, in eV", "methods_and_checks": ["Plane-wave PAW DFT in VASP 6.6.1, as the difference of total energies with and without a core hole, corrected on a surface for the hole's periodic images. Each functional takes the same structure, which r²SCAN+rVV10 in our DFT code relaxed, mostly from a learned potential's proposal. Each element's binding energies are tied to one measured line, so the functionals' agreement on their size shows little, and it's their changes between members that test them. The runs have a frozen core, and on our test molecules r²SCAN's 2p shifts of Al, Si, P and S were on average 6 to 7% larger than all-electron PySCF's, by up to 0.6 eV, and some metals' were off by as large a share or more. A small shift whose initial- and final-state parts nearly cancel can be off by a larger one. A member with unlike atoms of an element gives the sort that its note names. Unless the quantity names an element, that atom can be of another element from one member to the next, as the one that binds comes first. Outside metals each face has its own zero, its vacuum level, so a change of binding energy between faces includes that of their potentials, and spectra wouldn't show it as it stands. Members can differ in their site and coverage, and their own records have the known errors."], "members": [{"member": "bare monoclinic ZrO₂(-111)", "note": "3d5/2 of surface Zr bonded to 6 O, and to O of the species; its sort is unchecked against measurements", "r²SCAN": -0.08, "HSE06": -0.08, "PBEsol": -0.07}, {"member": "hydroxylated monoclinic ZrO₂(-111), with 4.5 bridging OH per nm²", "note": "3d5/2 of surface Zr bonded to 6 O, and to O of the species; its sort is unchecked against measurements", "r²SCAN": 0.21, "HSE06": 0.23, "PBEsol": 0.2}], "agreement": {"margin": 0.1, "all methods": {"on_each_member's_sign": {"agree": 1, "disagree": 0, "too_close_to_tell": 1}, "on_each_pair's_order": {"agree": 1, "disagree": 0}}, "HSE06 against r²SCAN": {"on_each_member's_sign": {"agree": 1, "disagree": 0, "too_close_to_tell": 1}, "on_each_pair's_order": {"agree": 1, "disagree": 0}, "mean_difference": 0.01, "mean_absolute_difference_as_percent_of_the_mean_size": 6.9, "mean_absolute_difference_in_changes_between_members_as_percent_of_their_mean_size": 6.9}, "PBEsol against r²SCAN": {"on_each_member's_sign": {"agree": 1, "disagree": 0, "too_close_to_tell": 1}, "on_each_pair's_order": {"agree": 1, "disagree": 0}, "mean_difference": 0.0, "mean_absolute_difference_as_percent_of_the_mean_size": 6.9, "mean_absolute_difference_in_changes_between_members_as_percent_of_their_mean_size": 6.9}}}]}